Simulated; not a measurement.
{"material": "amorphous Fe₅₀B₂₅Ni₂₅", "nominal_atomic_percent": {"B": 25.0, "Fe": 50.0, "Ni": 25.0}, "how_its_cells_were_made": "The learned potential PET-OMat-S 1.0 cooled 4 melts of about 96 atoms (starting temperature 2400 to 2800 K) at 65 to 78 K/ps, with its pressure corrected to DFT's, to 45% of their starting temperature, and then to 300 K in a few ps. VASP, in r²SCAN at one k-point, with collinear spin from a ferromagnetic start, then relaxed each glass's atoms and volume at 0 K. So fast a quench leaves more disorder than a real glass has, and the composition may really crystallise or unmix.", "cell": "Number 4 of 4. One cell's values scatter about the glass's.", "atoms_in_the_cell": {"B": 24, "Fe": 48, "Ni": 24}, "structure": {"method": "A learned potential's quench, relaxed in r²SCAN by VASP.", "cubic_cell_side_angstrom": 9.841, "positions_angstrom": {"B": [[6.27, 5.84, 0.4], [5.81, 6.96, 3.47], [7.96, 9.07, 2.87], [4.52, 3.33, 2.17], [4.0, 8.25, 9.3], [9.53, 4.94, 9.73], [5.52, 4.09, 6.81], [2.11, 4.12, 6.98], [3.5, 7.51, 6.27], [2.5, 5.4, 8.24], [1.82, 1.99, 9.59], [8.89, 3.35, 2.61], [6.1, 1.15, 6.53], [4.92, 4.12, 3.79], [8.84, 0.58, 0.3], [5.81, 1.29, 9.75], [9.0, 7.74, 3.16], [1.15, 7.46, 6.62], [8.97, 0.05, 6.8], [2.81, 7.66, 2.88], [7.34, 3.9, 6.68], [2.05, 6.14, 3.89], [4.65, 7.99, 7.65], [9.21, 6.24, 1.19]], "Fe": [[0.84, 6.94, 2.52], [9.22, 8.42, 1.11], [8.03, 1.88, 6.79], [2.8, 4.06, 3.22], [6.01, 7.73, 9.43], [7.0, 9.62, 0.95], [0.2, 6.99, 4.83], [7.5, 7.5, 4.59], [9.83, 1.29, 8.37], [0.06, 1.52, 5.38], [8.3, 6.73, 9.15], [7.85, 4.62, 1.04], [6.28, 5.33, 5.01], [0.56, 4.6, 4.32], [5.26, 7.83, 5.4], [2.58, 7.44, 8.07], [1.14, 9.51, 6.63], [2.33, 8.18, 4.77], [5.0, 0.32, 4.97], [2.96, 3.88, 0.66], [6.73, 3.34, 2.86], [6.78, 7.27, 7.15], [2.39, 8.29, 0.89], [2.49, 0.06, 8.87], [4.16, 2.18, 3.89], [2.4, 0.81, 4.79], [0.61, 4.65, 1.82], [5.91, 9.05, 3.07], [1.06, 9.37, 3.0], [2.76, 1.7, 1.81], [5.51, 3.73, 0.35], [1.22, 3.8, 8.84], [2.01, 1.91, 7.37], [8.33, 3.4, 4.71], [4.57, 5.97, 7.07], [6.08, 2.81, 5.32], [0.39, 5.83, 7.7], [1.31, 6.29, 0.04], [7.24, 7.15, 1.84], [6.48, 5.12, 8.32], [7.16, 1.03, 4.01], [4.16, 6.02, 9.6], [7.54, 2.2, 0.39], [4.18, 2.01, 6.56], [3.93, 1.9, 9.28], [3.91, 3.91, 8.12], [5.45, 5.31, 2.21], [0.0, 2.67, 0.72]], "Ni": [[8.46, 3.74, 8.49], [3.53, 9.47, 6.7], [0.93, 0.42, 0.76], [8.42, 5.5, 3.32], [0.46, 8.49, 8.8], [9.03, 7.89, 6.81], [8.42, 5.55, 6.05], [4.02, 6.21, 4.09], [8.88, 1.03, 2.35], [5.49, 1.54, 1.92], [4.63, 7.55, 1.8], [2.26, 5.88, 5.94], [9.09, 9.32, 4.64], [2.04, 3.03, 5.25], [0.84, 2.39, 3.2], [0.1, 3.58, 6.61], [8.0, 9.34, 8.58], [4.52, 9.69, 0.63], [7.13, 9.43, 6.16], [3.6, 9.56, 2.92], [5.51, 0.06, 8.13], [4.0, 4.21, 5.54], [6.13, 2.56, 8.06], [2.87, 5.93, 1.83]]}}, "density": {"method": "The volume that VASP's r²SCAN gave after the learned potential's quench.", "known_error": "Against 31 measured amorphous metals it was 3% high on average, and its root-mean-square error in a change was 9%.", "g_per_cm3": 7.58}}